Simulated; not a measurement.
{"formula": "Ba6BiSe4", "space_group": "Cmcm", "property": "surface energy and work function", "of": {"face": "(1 3 0)", "termination": "half a plane of BaBi, with Ba at 0.52 Å beneath it as cut"}, "method": {"name": "r²SCAN+rVV10 on a slab", "program": "dft", "known_error": "In our r²SCAN tests on four faces of Fe and Ni, work functions were 0.25 to 1.0 eV too low, and Fe's mean surface energy matched measurement; other magnets' are untested."}, "notes": ["The slab was started in the crystal's magnetic order, and no other was tried at the face.", "The surface stress is rough: in our test on one face of a metal, it went from 0.8 to 1.9 N/m with the mesh and the thickness.", "The cut leaves half of one plane on each side, and a face that ends in a whole plane can have very different values.", "The cut breaks 6.4 Ba–Se (3.28 to 3.33 Å) and 2.4 Ba–Bi (3.53 to 3.60 Å) bonds per nm², for the two new faces together.", "The slab is bare and stoichiometric. A learned potential (PET-OMat) chose its cut and starting positions, from which r²SCAN+rVV10 relaxed it. A reconstruction may have been missed, and no other thickness was tried.", "The values leave out spin–orbit coupling.", "The remaining notes are on the crystal's structure and ground state.", "r²SCAN+rVV10 can give a metal moments that are too large, or that the real one lacks, and can choose the wrong order."], "caution": "The crystal's structure or ground state is in some doubt; see the notes after the results.", "structure": {"cell": {"a": 4.77, "b": 15.32, "c": 23.694}, "sites": [["Ba", "4a", 0, 0, 0], ["Ba", "4c", 0, 0.1705, 0.25], ["Ba", "8f", 0, 0.2724, 0.5854], ["Ba", "8f", 0, 0.4559, 0.1643], ["Bi", "4c", 0, 0.8404, 0.25], ["Se", "8f", 0, 0.0926, 0.1227], ["Se", "8f", 0, 0.3621, 0.0412]], "relaxed_in": "r²SCAN+rVV10", "starting_structure": "a calculated one from the Alexandria database", "slab": {"atoms": 66, "thickness_A": 10.5, "surface_cell": {"a": 10.48, "b": 23.69, "gamma": 90.0}}}, "values": {"surface_energy_J_per_m2": 0.45, "work_function_eV": 2.34, "tensile_surface_stress_averaged_over_directions_N_per_m": 0.3, "outer_atoms_move_out_from_slab_middle_A": {"Bi": -0.32, "Ba": -0.17}}, "ground_state": {"method": "r²SCAN+rVV10", "program": "dft", "energy_above_hull_meV_per_atom": 32, "magnetic_order": "ferromagnetic", "kind_of_order_is_decided_in_this_method": false}, "notes_on_the_results": {"notes": ["The remaining notes are on the crystal's structure and ground state.", "The magnetic order is undecided, since a rougher run with opposed spins, which are slight within the atomic spheres, ended near or below parallel spins and wasn't followed up.", "The ground state's bands, in r²SCAN+rVV10, touch or overlap only slightly, and that functional can close a real gap.", "Spin–orbit coupling takes the ground state's density of states at the Fermi level from 0.12 to 0.09 per eV per atom."]}, "run_times": {"this_property": ["The learned potential PET-OMat, first guess at the structure, which DFT may not use (22 atoms): 9 s on 4 vCPUs (Intel Xeon).", "The learned potential PET-OMat, screening and relaxations of candidate slabs, 4 runs: from 12 s (at most 96 atoms) to 4.0 min (at most 96 atoms, 13 faces) on 16 vCPUs, summing to 7.9 min.", "r²SCAN+rVV10 relaxation in a fixed cell, 3 runs (spin-polarised, cell with vacuum, 5 steps): from 83 s (22 atoms, 64 k-points) to 6.8 min (44 atoms, 24 k-points) on 16 vCPUs, summing to 12 min.", "r²SCAN+rVV10 relaxation in a fixed cell, 2 runs (110 atoms, 6 k-points, spin-polarised, cell with vacuum): 9.4 min (6 steps) and 9.7 min (11 steps) on 32 vCPUs (Intel Xeon).", "r²SCAN+rVV10 single point, 7 runs (spin-polarised): from 91 s (22 atoms, 342 k-points) to 12 min (22 atoms, 336 k-points) on 16 vCPUs, summing to 35 min.", "r²SCAN+rVV10 single point, 2 runs (110 atoms, 12 k-points, spin-polarised, cell with vacuum): 4.7 to 9.3 min each on 32 vCPUs (Intel Xeon).", "Together these used 32 vCPU-hours.", "These runs were for 5 cuts of its faces together."]}}